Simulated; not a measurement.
{"formula": "MnNiSb", "space_group": "F-43m", "property": "relaxed structure and ground state", "method": {"name": "LAK", "program": "VASP 6.6.1", "in_general": "The crystal is relaxed with density functional theory in VASP, a plane-wave PAW code, using LAK, a meta-GGA functional, with spin. DFT starts from a learned potential's guess (PET-MAD or PET-OMat) where that lies near the starting structure, and from the starting structure too where the guess goes far. A few collinear magnetic orders are tried wherever a moment survives, and the relaxation keeps the starting symmetry unless such an order lowers it. All this is at 0 K, for perfectly ordered crystals, without zero-point energy, spin–orbit coupling, a Hubbard U or long-range dispersion forces. VASP gives the energies, forces and stresses, and our own optimiser moves the atoms and the cell, with the stress corrected for the finite cutoff."}, "values": {"volume_Å3_per_atom": 18.01, "density_g_per_cm3": 7.23, "formation_energy_eV_per_atom": -0.321, "band_gap_eV": 0.0, "magnetic_order": "ferromagnetic", "net_spin_moment_μB_per_formula_unit": 4.12, "largest_atomic_spin_moment_μB": 4.0}, "structure": {"cell": {"a": 6.002}, "sites": [["Mn", "4a", 0, 0, 0], ["Ni", "4c", 0.25, 0.25, 0.25], ["Sb", "4b", 0.5, 0.5, 0.5]], "relaxed_in": "LAK", "starting_structure": "a measured one from the Crystallography Open Database", "before_relaxation": {"space_group": "F-43m", "cell": {"a": 5.927}, "sites": [["Mn", "4a", 0, 0, 0], ["Ni", "4c", 0.25, 0.25, 0.25], ["Sb", "4b", 0.5, 0.5, 0.5]]}}, "measured": ["Measured at an unlisted temperature: a = 5.927 Å (Otto et al., Journal of Physics: Condensed Matter 1, 2341, 1989; COD 1538915). The relaxed volume is 3.8% larger."], "notes_on_the_results": {"notes": ["Relaxed MnNiSb: space group F-43m, 3 atoms in the primitive cell, 18.01 Å³ per atom, 7.23 g/cm³", "Neighbours: Mn has 4 Ni at 2.60 Å and 6 Sb at 3.00 Å. Ni has 4 Mn at 2.60 Å and 4 Sb at 2.60 Å. Sb has 4 Ni at 2.60 Å and 6 Mn at 3.00 Å.", "Formation energy: −0.321 eV per atom, from antiferromagnetic δ-Mn (space group Im-3m, not its usual form), ferromagnetic fcc Ni (space group Fm-3m) and rhombohedral Sb (space group R-3m).", "Magnetism: ferromagnetic, with a net moment of 4.12 μB per formula unit (μ₀M = 0.888 T). The moments within atomic spheres, whose radii are about 0.4 of each atom's shortest bond and so grow with it, are Mn 4.00, Ni 0.21, Sb −0.04 μB.", "This is the lowest state found from five collinear starts. On the structure relaxed from parallel spins, rougher runs with fewer k-points give the states these energies in meV per Mn, by the share of Mn–Mn pairs that are opposed: parallel, 0; 1/4 at 4.25 Å and half at 6.00 Å, +69; 2/3 at 4.25 Å and none at 6.00 Å, +155; half at 4.25 Å and all at 6.00 Å, +177. With each relaxed and with the full k-points, the best other state of short period lies 167 meV per Mn higher. An order that turns over less often, as with two layers up and two down, or unevenly, as with one spin in four, lies closer to parallel spins, at +61 meV per Mn with the full k-points, but isn't counted as the best other state. The list leaves out further states, from +186 up.", "Band gap (LAK): none, so it is a metal. The density of states at the Fermi level, averaged over about 0.1 eV, is 0.32 per eV per atom. Its spin polarisation is 46%, in favour of the majority spin."]}, "run_times": {"this_calculation": ["VASP, LAK single point, 7 runs (spin-polarised, light settings): from 73 s (3 atoms, 5×5×5 k-mesh) to 33 min (12 atoms, 128 k-points) on 4 vCPUs (AMD EPYC), summing to 77 min.", "VASP, LAK single point, 2 runs (spin-polarised): 6.7 min (6 atoms, 400 k-points) and 24 min (12 atoms, 256 k-points) on 16 vCPUs.", "The learned potential PET-OMat, finite-difference Hessian to precondition DFT's relaxation, 4 runs: from 8 s to 12 s (both of those: 3 atoms) on 4 vCPUs (Intel Xeon), summing to 42 s.", "VASP, LAK relaxation (3 atoms, 7×7×7 k-mesh, spin-polarised, 3 steps): 5.5 min on 4 vCPUs (AMD EPYC).", "VASP, LAK relaxation, 3 runs (spin-polarised): from 4.3 min (3 atoms, 2,000 k-points, 3 steps) to 41 min (12 atoms, 98 k-points, 6 steps) on 16 vCPUs, summing to 52 min.", "VASP, LAK single point with band energies (3 atoms, 2,000 k-points, bands at 83 k-points, spin-polarised): 3.9 min on 16 vCPUs (AMD EPYC).", "Together these used 29 vCPU-hours."]}}